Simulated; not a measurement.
{"formula": "Sr2C2At", "space_group": "C2/c", "property": "band gap", "method": {"name": "HSE06, without phonons or spin–orbit coupling", "program": "dft", "known_error": "In our tests HSE06 closed several narrow gaps, of up to 0.3 eV, and an optical one of 0.75 eV. A zero can also be false where the real crystal has a lower symmetry."}, "notes": ["The calculation keeps the crystal's symmetry, so it could miss a gap that needs orbitals or charges to order, or atoms to pair.", "The remaining notes are on the crystal's structure and ground state.", "Nearly all the compounds of At from which the hull is built are copies of like elements' compounds, so a missing competing phase is likelier than usual.", "Spin–orbit coupling, left out unless a result names it, is strong in At. In our r²SCAN tests it raised four astatides' formation energies by 0.2 eV per At atom, lowered KAtF₄'s by as much, and narrowed the astatides' gaps by up to 0.9 eV."], "values": {"band_gap_eV": 0.0, "band_gap_with_spin_orbit_eV": null}, "structure": {"cell": {"a": 15.989, "b": 4.487, "c": 7.523, "beta": 101.33}, "sites": [["Sr", "8f", 0.1568, 0.1846, 0.145], ["C", "8f", 0.2299, 0.3567, 0.53], ["At", "4e", 0, 0.7108, 0.25]], "relaxed_in": "r²SCAN+rVV10", "starting_structure": "a guess, made by putting other elements into another crystal's structure, with its cell estimated from like compounds, by learned potentials and a fit to DFT's volumes"}, "ground_state": {"method": "r²SCAN+rVV10", "program": "dft", "energy_above_hull_meV_per_atom": 0, "band_gap_eV": 0.0, "band_gap_with_spin_orbit_eV": 0.0, "magnetic_order": "none"}, "notes_on_the_results": {"notes": ["HSE06 with spin–orbit coupling wasn't run, since so plain a metal would have no gap with it either."]}, "run_times": {"this_property": ["HSE06 single point with band energies (10 atoms, 72 k-points, bands at 9 k-points): 19 s on 16 vCPUs (AMD EPYC)."]}}